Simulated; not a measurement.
{"formula": "K2AmP4O12", "space_group": "I-4", "property": "band gap", "method": {"name": "HSE06, without phonons or spin–orbit coupling", "program": "our DFT code", "known_error": "We have no test on such magnets, and in our tests on four magnetic dioxides of actinides HSE06 missed the measured gap by 0.3 eV on average."}, "notes": ["With americium this gap may depend on the code: in our one test, of its diiodide, VASP's was 0.4 eV narrower than our DFT code's.", "HSE06 with spin–orbit coupling isn't set up here for magnets.", "Spin–orbit coupling, which is left out, splits a partly filled f shell, and may change this gap markedly.", "The remaining notes are on the crystal's structure and ground state.", "Nearly all the compounds of Am from which the hull is built are copies of like elements' compounds, so a missing competing phase is likelier than usual.", "A partly filled 5f shell has several states in r²SCAN, and a calculation can end in one that is up to 0.1 eV per atom above the lowest, with another gap and another ranking of the magnetic orders. In our tests against measurement, r²SCAN bound trivalent americium too weakly, by about 0.8 eV for each Am atom, and tetravalent by 0.4. So it can make americium divalent where it really isn't.", "The ground state's moments on americium are the spins alone, without the orbital moments that spin–orbit coupling brings. In trivalent americium, the usual kind, the orbital moment cancels the spin, so americium may really have no moment.", "r²SCAN puts the filled 5f levels of americium too high and the empty ones too low, so the real gap may be much wider than r²SCAN's, as it was by 1.5 to 2 eV in our tests of three dioxides.", "The ground state's two gaps alone don't show whether spin–orbit coupling has inverted the bands.", "r²SCAN can choose the wrong magnetic order, or give one to a crystal that really has none."], "caution": "The crystal's structure or ground state is in some doubt; see the notes after the results.", "structure": {"cell": {"a": 7.423, "c": 10.235}, "sites": [["K", "4e", 0, 0, 0.1734], ["Am", "2c", 0, 0.5, 0.25], ["P", "8g", 0.1574, 0.221, 0.5344], ["O", "8g", 0.0554, 0.8036, 0.5638], ["O", "8g", 0.1108, 0.6927, 0.0396], ["O", "8g", 0.1905, 0.7547, 0.3364]], "relaxed_in": "r²SCAN", "starting_structure": "a guess, made by putting other elements into another crystal's structure, with its cell estimated from like compounds, by learned potentials and a fit to DFT's volumes"}, "values": {"band_gap_eV": 2.03, "gap_type": "direct", "valence_top_at": "Γ", "conduction_bottom_at": "Γ", "least_direct_gap_eV": 2.03, "band_gap_with_spin_orbit_eV": null}, "ground_state": {"method": "r²SCAN", "program": "our DFT code", "energy_above_hull_meV_per_atom": 42, "band_gap_eV": 0.68, "band_gap_with_spin_orbit_eV": 0.13, "magnetic_order": "ferromagnetic", "kind_of_order_is_decided_in_this_method": false}, "notes_on_the_results": {"notes": ["Both edges belong to the majority spin.", "The remaining notes are on the crystal's structure and ground state.", "The magnetic order is undecided, since the lowest states are too close to rank with confidence. The spins lie 7.3 Å or more apart and hardly couple, so they would be paramagnetic at all but the lowest temperatures.", "The gap depends on the order: in r²SCAN and on the same k-points, another state, with opposed spins and no net moment, has a gap that is 0.05 eV wider."]}, "run_times": {"this_property": ["Our DFT code, HSE06 single point with band energies (19 atoms, 3×3×3 k-mesh, bands at 4 k-points, spin-polarised): 1.8 min on 16 vCPUs (Intel Xeon).", "Our DFT code, PBEsol+U single point (19 atoms, 2×2×2 k-mesh, spin-polarised): 12 s on 4 vCPUs (Intel Xeon).", "Our DFT code, HSE06 single point (19 atoms, 3×3×3 k-mesh, spin-polarised): 68 s on 16 vCPUs (Intel Xeon).", "Together these used 48 vCPU-minutes."]}}